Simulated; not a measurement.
{"formula": "SrAu2SiTe4", "space_group": "I222", "property": "electric field gradients and quadrupole couplings", "method": {"name": "r²SCAN+rVV10", "program": "dft", "known_error": "These runs use's own PAW data, which differ from the ground state's."}, "notes": ["The gradients are for atoms at rest. Vzz is the tensor's principal value of largest size. A coupling is the size of eQVzz/h, for the isotope's tabulated quadrupole moment Q (Stone, IAEA, INDC(NDS)-0833, 2021).", "Spin–orbit coupling is left out, which can move the gradients at and beside Au and Te. In our tests it moved some heavy elements' by next to nothing, and Bi's in Bi₂Se₃ by over half.", "The remaining notes are on the crystal's structure and ground state.", "The ground state's two gaps alone don't show whether spin–orbit coupling has inverted the bands.", "Without spin–orbit coupling, a narrow gap in r²SCAN+rVV10 of a compound of Sb, Te, Hg or Tl can be too wide as well as too narrow."], "caution": "Some of these results are doubtful; see the notes after them.", "structure": {"cell": {"a": 7.181, "b": 8.289, "c": 8.372}, "sites": [["Sr", "2a", 0, 0, 0], ["Au", "4h", 0.5, 0.3236, 0], ["Si", "2d", 0, 0.5, 0], ["Te", "8k", 0.2019, 0.3261, 0.1796]], "relaxed_in": "r²SCAN+rVV10", "starting_structure": "a calculated one from the Alexandria database"}, "values": {"sites": {"Sr": {"Vzz_1e21_V_per_m2": -3.76, "asymmetry": 0.36, "isotope": "87Sr", "quadrupole_coupling_size_MHz": 27.8, "highest_NQR_line_MHz": 4.58}, "Au": {"Vzz_1e21_V_per_m2": -35.7, "asymmetry": 0.08, "Vzz_axis": "towards a neighbouring Te", "isotope": "197Au", "quadrupole_coupling_size_MHz": 472, "highest_NQR_line_MHz": 236}, "Si": {"Vzz_1e21_V_per_m2": 0.63, "asymmetry": 0.88}, "Te": {"Vzz_1e21_V_per_m2": -39.2, "asymmetry": 0.96}}}, "ground_state": {"method": "r²SCAN+rVV10", "program": "dft", "energy_above_hull_meV_per_atom": 60, "magnetic_order": "none"}, "notes_on_the_results": {"notes": ["Among the atoms of Au, Vzz lies along 2 different directions.", "By Löwdin's projections in the DFT code, Au's d orbitals hold 9.77 electrons, and dxy + dx²−y² − (dxz + dyz)/2 − dz² is +0.14, with z along the axis of Vzz. These counts move charge from anions to cations, so they compare only between sites with like neighbours, and to about 0.03 electron. A positive imbalance makes Vzz more positive, but uneven p orbitals, which aren't counted, often outweigh it.", "The gradient at Au is less sure than the known error says. Those of linear gold(I) were 11 to 38% too small, and those of square-planar gold(III) up to 1.9 mm/s off, most of all where the measured one is near zero.", "Where the asymmetry is near 1, Vzz's sign and axis say little."]}, "run_times": {"this_property": ["r²SCAN+rVV10 single point with electric field gradients (8 atoms, 192 k-points): 20 s on 4 vCPUs (Intel Xeon).", "r²SCAN+rVV10 single point (8 atoms, 192 k-points): 34 s on 4 vCPUs (AMD EPYC).", "Together these used 3.6 vCPU-minutes."]}}